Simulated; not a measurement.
{"formula": "CsSiB3O7", "space_group": "Pna2_1", "property": "large polarons", "method": {"name": "r²SCAN, by Fröhlich's model and Feynman's solution of it, from the band masses, the Born charges and the vibrations at Γ", "program": "dft", "known_error": "In our tests on six simple semiconductors and halides, the electrons' coupling lay within 20% of the value that follows from measurements in five (listed by Devreese, arXiv:cond-mat/0004497) and was half of it in CuCl (whose measured phonon we took from memory), and holes, edges of d or f bands and compounds of Pb, Bi or Po weren't tested."}, "notes": ["Masses are in electron masses, at the polar phonons' energy from each band edge, and α is the Fröhlich coupling. The model leaves out short-range forces, which can trap a carrier whatever its α.", "The remaining notes are on the crystal's structure and ground state.", "The gap in r²SCAN is typically 20 to 30% too narrow, by our tests."], "caution": "Some of these results are doubtful; see the notes after them.", "structure": {"cell": {"a": 9.286, "b": 10.051, "c": 6.953}, "sites": [["Cs", "4a", 0.0094, 0.181, 0], ["Si", "4a", 0.2347, 0.3874, 0.4859], ["B", "4a", 0.0423, 0.7084, 0.9571], ["B", "4a", 0.1608, 0.5527, 0.1867], ["B", "4a", 0.178, 0.5068, 0.8496], ["O", "4a", 0.0811, 0.6615, 0.151], ["O", "4a", 0.0953, 0.6127, 0.8083], ["O", "4a", 0.1073, 0.8385, 0.9222], ["O", "4a", 0.1133, 0.2777, 0.441], ["O", "4a", 0.2009, 0.5272, 0.3727], ["O", "4a", 0.2073, 0.47, 0.0395], ["O", "4a", 0.2407, 0.4266, 0.7144]], "relaxed_in": "r²SCAN", "starting_structure": "a measured one from the Crystallography Open Database"}, "values": {"electron_frohlich_coupling": 3.3, "electron_polaron_binding_meV": 162, "electron_polaron_mass_m_e": 1.1, "hole_frohlich_coupling": 9.52, "hole_polaron_binding_meV": null, "hole_polaron_mass_m_e": null, "mean_longitudinal_polar_phonon_meV": 47}, "ground_state": {"method": "r²SCAN", "program": "dft", "energy_above_hull_meV_per_atom": 0, "magnetic_order": "none"}, "notes_on_the_results": {"notes": ["ε∞ is 2.41 and ε₀ is 5.18, and 1/ε∞ − 1/ε₀, as a mean over directions, is 0.222. The longitudinal polar modes that screen most lie between 10 and 180 meV. One mean stands for them only roughly.", "Electrons, at Γ: the conductivity mass is 0.53, and α uses ⟨√m⟩² = 0.53. Summed over the polar modes, α is 3.30, and with a mean phonon of 47 meV the length √(ħ/2mω) is 12.4 Å. The polaron is bound by 162 meV, and its mass is 1.1.", "Holes, at Γ: the conductivity mass is 4.3, and α uses ⟨√m⟩² = 4.4. Summed over the polar modes, α is 9.52, and with a mean phonon of 47 meV the length √(ħ/2mω) is 4.3 Å. The polaron is bound by 582 meV, and its mass is 400. The polaron's binding and mass count as no value, since so strongly coupled a carrier may well trap itself and hop, which a large polaron's model doesn't describe."]}, "run_times": {"this_property": ["r²SCAN DFPT Γ-point phonons, permittivity and Born charges with their ground state (48 atoms, 16 k-points, further k-points of its own for the field's response): 10 min on 16 vCPUs (Intel Xeon).", "r²SCAN single point with band energies (48 atoms, 16 k-points, bands at 56 k-points): 79 s on 16 vCPUs (Intel Xeon).", "Together these used 3.0 vCPU-hours."]}}